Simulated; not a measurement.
{"step": "SiH2I2* → SiHI2* + H*", "face": "Mo₃Si(110)", "about": "Part of a network of reactions for the thermal atomic layer deposition of Mo3Si on itself. The slab was cut from the crystal at rev-vdW-DF2's lattice (a = 4.891 Å), and is 6.7 Å thick, with its lowest 44% of atoms held and Si outermost. In rev-vdW-DF2 it had the lowest surface energy of 15 endings of 5 low-index faces that aren't polar, each in its smallest cell, at chemical potentials midway between those of the film's equilibria with its two neighbouring solids. In rev-vdW-DF2's tests of this slab with Cl, CO and an adatom, a finer k-mesh than the energies' moved an energy of adsorption by up to 0.008 eV (0.5%), a wider cell (where the site was the same) by 0.005 eV (0.3%), and more held layers by 0.05 eV (3.1%), where the percentages are of those energies' mean size.", "method": "Plane-wave PAW DFT in our DFT code. rev-vdW-DF2 made the structures and vibrations, from starts that learned potentials proposed, and r²SCAN+rVV10, optB88-vdW and RPBE are single points on those structures. optB88-vdW is close kin to rev-vdW-DF2, so their agreement shows little, and RPBE has no dispersion, so it binds large fragments too weakly. A star marks what is adsorbed. Each fragment is alone in its cell on a clean face, where a film that grows is crowded and rough. Energies are electronic, with no zero-point energy unless they say so. The slab is Mo48Si24, with its lowest 32 atoms held, in a cell of 1.35 nm² by 22.5 Å, with a dipole correction. Its k-mesh is 2×2 shifted for structures and 3×3 shifted for energies, which are extrapolated from a Gaussian smearing of 0.2 eV. Each energy had a search for lower electronic states. rev-vdW-DF2's also tested for a magnet, and the other methods have spin only where it found one. Wavenumbers are with the slab held still, so by the reduced mass the stretch of a bond to one of its atoms is too low, by up to about half where that atom is much the lighter. Reactants and products are each at their lowest found, and apart, from runs that aren't among those timed here. For a metal complex that any cycle doses, a whole silane, H2, O2, O3 and N2O, that is only among the forms in which it lands from the gas. Free molecules and solids were relaxed in rev-vdW-DF2 too, in cells and meshes of their own, and each method has one cutoff for them and the slab. Atoms count as bonded within 1.22 times the sum of their covalent radii plus 0.1 Å, and hollows of different stacking aren't told apart.", "search": "The learned potential PET-MAD began 18 scans and 40 guesses with the bonds half made, and refined the lowest, which it also tried at 24 other places. Another learned potential climbed from 32 copies of the lowest tops. DFT tried 3 of the lowest paths, and a lower one may exist. Moves between sites and conformers are taken to be faster than the step. One calculator jumped between all these structures, which is the likely cause of any warning on its trajectory's energy.", "known_errors": ["Against 15 barriers of small molecules on Ru, Rh, Ir and NiAl, derived from measurements (three are those of functionals that match molecular beams, one of them RPBE), the mean absolute error was 0.41 eV (46% of the mean size) in rev-vdW-DF2, 0.50 (55%) in r²SCAN+rVV10, 0.35 (39%) in optB88-vdW and 0.16 (18%) in RPBE. On average rev-vdW-DF2 put the 7 from the gas 0.56 eV (77%) too low, the 5 splittings on the surface 0.29 eV (31%) too low and the 3 recombinations 0.28 eV (22%) too high. In rev-vdW-DF2, 29 differences between them of over 0.2 eV (0.87 on average) were 58% off, and 86% had the right sign. So rev-vdW-DF2 missed our pass mark (0.2 eV and 25%, with differences under 50% off and 85% right in sign). RPBE met it. Trends between faces are barely tested. No measured case had a halogen, a precursor or a large ligand, or was on Mo or a silicide.", "A random 162 steps were searched again on PET-MAD alone, about three times as hard and from another seed. In rev-vdW-DF2 its top was over 0.1 eV lower (about 14% of a typical barrier) in 24, and that much higher in 11. Only 10 of the lower ones were converged saddles that lead to the products, and those were at most 0.5 eV lower.", "As a test of the program alone, VASP made r²SCAN+rVV10 single points on the same structures for 1099 steps of smaller fragments without spin. Its barriers differed from our DFT code's by a mean 0.004 eV (0.6% of their mean size), and by at most 0.03."], "outcome": "The top is a saddle that was converged on DFT's forces, with a negative curvature along its mode. DFT relaxations from its two sides gave the structures before and after it. Those could stop at 0.05 eV/Å, so either may be a shelf and no true minimum.", "top_above_the_reactants_eV": {"rev-vdW-DF2": 0.1, "r²SCAN+rVV10": 0.14, "optB88-vdW": 0.1, "RPBE": 0.1, "range": "0.04 eV, 36% of their mean size (0.04 eV without RPBE)"}, "top_above_the_free_molecule_eV": {"rev-vdW-DF2": -1.77, "r²SCAN+rVV10": -1.82, "optB88-vdW": -1.64, "RPBE": -0.81, "range": "1.01 eV, 67% of their mean size (0.18 eV without RPBE)", "signs": "agree"}, "reaction_energy_eV": {"rev-vdW-DF2": -0.21, "r²SCAN+rVV10": -0.08, "optB88-vdW": -0.24, "RPBE": 0.09, "range": "0.33 eV, 213% of their mean size (0.16 eV without RPBE)", "signs": "differ, but only by RPBE's"}, "rates": {"about": "By transition-state theory, at kT/h over the highest in free energy of the top and the two sides, with no tunnelling, diffusion or count of equivalent paths. Where two fragments meet, a constant is per site, and is to be multiplied by both coverages. The adsorbate's atoms vibrate harmonically on a rigid slab, with imaginary modes and those under 50 cm⁻¹ raised to that, which understates the entropy of what is loosely bound.", "°C": [200, 300, 400], "forward": {"rev-vdW-DF2_zero_point_change_to_the_top_eV": -0.06, "rev-vdW-DF2_prefactor_over_the_top_at_300_°C_per_s": "1.0e+13", "log10_rate_constant_per_s": {"rev-vdW-DF2": [12.4, 12.6, 12.7], "r²SCAN+rVV10": [12.0, 12.2, 12.4], "optB88-vdW": [12.4, 12.6, 12.7], "RPBE": [12.1, 12.4, 12.6], "range": [0.4, 0.4, 0.3], "range_without_RPBE": [0.4, 0.4, 0.3]}}, "backward": {"rev-vdW-DF2_zero_point_change_to_the_top_eV": -0.05, "rev-vdW-DF2_prefactor_over_the_top_at_300_°C_per_s": "7.9e+12", "log10_rate_constant_per_s": {"rev-vdW-DF2": [10.0, 10.6, 10.9], "r²SCAN+rVV10": [11.0, 11.4, 11.7], "optB88-vdW": [9.7, 10.3, 10.8], "RPBE": [13.0, 13.1, 13.1], "range": [3.3, 2.8, 2.3], "range_without_RPBE": [1.3, 1.1, 0.9]}}, "from_the_gas": {"about": "Of an ideal gas that is trapped at every collision, and then either leaves or takes this step, on 15 sites a nm².", "collisions_per_site_and_s_at_10_Pa": [4800.0, 4400.0, 4000.0], "log10_chance_per_collision": {"rev-vdW-DF2": [0.0, 0.0, 0.0], "r²SCAN+rVV10": [0.0, 0.0, 0.0], "optB88-vdW": [0.0, 0.0, 0.0], "RPBE": [0.0, 0.0, 0.0], "range": [0.0, 0.0, 0.0], "range_without_RPBE": [0.0, 0.0, 0.0]}}}, "in_rev-vdW-DF2": {"apart": {"SiH2I2*": "Si to 2 Mo and 2 Si; H to 1 Mo (×2)", "H*": "H to 3 Mo", "SiHI2*": "I to 1 Mo (×2); Si to 1 Mo"}, "along_the_path": {"before": {"eV_against_the_top_on_the_structures_mesh": -0.11, "parting_Si2–H3_Å": 1.69, "bonded": "Si to 2 Mo and 2 Si; H to 1 Mo (×2)"}, "top": {"eV_against_the_top_on_the_structures_mesh": 0.0, "parting_Si2–H3_Å": 2.18, "bonded": "Si to 2 Mo and 2 Si; H to 1 Mo (×2)"}, "after": {"eV_against_the_top_on_the_structures_mesh": -0.07, "parting_Si2–H3_Å": 2.69, "bonded": "Si to 2 Mo and 2 Si; H to 1 Mo and 1 Si; H to 1 Mo"}}, "at_the_top": {"bonds_to_the_slab_Å": {"Si2–Mo(s)": [2.47, 2.68], "Si2–Si(s)": [2.7, 2.71], "H3–Mo(s)": [1.79], "H4–Mo(s)": [1.87]}, "own_bonds_Å": {"I1–Si2": 2.54, "Si2–H4": 1.66, "Si2–I5": 2.55}, "bader_charge_e": -0.56, "bader_charges_e": {"I1": -0.41, "Si2": 1.09, "H3": -0.28, "H4": -0.55, "I5": -0.41}, "work_function_eV": {"clean": 4.7, "with_it": 4.92}, "d_band_centre_of_the_bonded_atoms_when_clean_eV": -0.28, "largest_move_of_a_slab_atom_Å": 0.16, "wavenumbers_cm-1": "521i 19 32 32 61 74 112 229 303 371 514 620 1252 1384 1600", "structure_Å": "I1 0.00 0.00 3.24; Si2 1.89 0.55 1.62; H3 1.09 2.52 1.18; H4 2.42 -1.01 1.42; I5 3.75 1.18 3.23; Mo(s) 2.35 -1.09 -0.45; Mo(s) 1.53 1.89 -0.43; Si(s) -0.09 -0.26 -0.05; Si(s) 3.97 1.08 -0.03"}}, "doubts": ["Some of these results are doubtful; see the notes after them."], "notes_on_the_results": {"doubts": ["On PET-MAD the molecule broke as it landed in 36 of 112 tries, so it probably also has a faster way to split than this one."]}, "run_times": ["a search for a fragment's poses with the learned potential PET-MAD (77 atoms): 943 s on 16 vCPUs (AMD EPYC).", "a search for a step's saddles with the learned potential PET-MAD (77 atoms): 1,110 s on 16 vCPUs (AMD EPYC).", "rev-vdW-DF2 search for a saddle and its ends in our DFT code, with the learned potential PET-MAD choosing the steps, 2 runs (77 atoms): 362 to 671 s each on 16 vCPUs (AMD EPYC).", "rev-vdW-DF2 relaxation of a slab in our DFT code (72 atoms): 31 s on 16 vCPUs (AMD EPYC).", "rev-vdW-DF2 single point on a slab in our DFT code, with a search for lower electronic states, 3 runs (72 to 77 atoms): 19 to 377 s each on 16 vCPUs (AMD EPYC).", "r²SCAN+rVV10 single point on a slab in our DFT code, with a search for lower electronic states, 2 runs (72 to 77 atoms): 95 to 136 s each on 16 vCPUs (AMD EPYC).", "optB88-vdW single point on a slab in our DFT code, with a search for lower electronic states, 2 runs (72 to 77 atoms): 30 to 81 s each on 16 vCPUs (AMD EPYC).", "RPBE single point on a slab in our DFT code, with a search for lower electronic states, 2 runs (72 to 77 atoms): 39 to 65 s each on 16 vCPUs (AMD EPYC).", "searches for saddles and their ends with a learned potential, and not DFT (77 atoms): 22 s on one shared H100.", "rev-vdW-DF2 force constants of an adsorbate by finite differences in our DFT code (77 atoms): 672 s on 16 vCPUs (AMD EPYC)."]}